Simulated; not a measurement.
{"formula": "TiGeSe6", "space_group": "C2/m", "property": "refractive index and optical absorption", "method": {"name": "r²SCAN+rVV10 by independent particles, moved to HSE06's gap, without excitons, local fields, phonons or spin–orbit coupling", "program": "dft", "known_error": "In our tests on 54 crystals with direct gaps over 1.2 eV, it missed the refractive index measured below the gap by 3% on average, while Abbe numbers were about a quarter too high, and absorption near the edge was often only half the measured."}, "notes": ["Local fields would lower the index and the absorption most for light polarised perpendicular to its chains.", "Coordinates of k are in the reciprocal axes of the conventional cell."], "caution": "The crystal's structure or ground state is in some doubt; see the notes after the results.", "values": {"refractive_index_at_long_wavelengths": 3.84, "electronic_permittivity": 14.8, "refractive_index_at_589_nm": 4.29, "refractive_index_at_589_nm_by_polarisation": {"along a": 3.43, "along b": 4.75, "perpendicular to the ab plane": 4.7}, "birefringence_at_long_wavelengths": 1.266, "birefringence_at_589_nm": 1.322, "abbe_number": null, "onset_of_direct_absorption_at_1_per_μm_eV": 1.03, "onset_above_band_gap_eV": 0.11, "onset_of_direct_absorption_at_10_per_μm_eV": 1.51, "direct_absorption_at_589_nm_per_μm": 41, "efficiency_of_an_ideal_solar_cell_0.5_μm_thick_by_direct_absorption_percent": 27.1}, "structure": {"cell": {"a": 13.291, "b": 3.571, "c": 16.373, "beta": 104.65}, "sites": [["Ti", "4i", 0.2408, 0, 0.2523], ["Ge", "4i", 0.2143, 0, 0.4056], ["Se", "4i", 0.1031, 0, 0.1057], ["Se", "4i", 0.1214, 0, 0.6683], ["Se", "4i", 0.1681, 0, 0.8185], ["Se", "4i", 0.3431, 0, 0.9814], ["Se", "4i", 0.374, 0, 0.5334], ["Se", "4i", 0.4056, 0, 0.7574]], "relaxed_in": "r²SCAN+rVV10", "starting_structure": "a guess, made by putting other elements into another crystal's structure, and relaxing or resizing it with learned potentials"}, "ground_state": {"method": "r²SCAN+rVV10", "program": "dft", "energy_above_hull_meV_per_atom": 73, "magnetic_order": "none"}, "notes_on_the_results": {"notes": ["Every transition is moved up by 0.37 eV, which makes the least direct gap 0.97 eV, as in HSE06. The band gap in HSE06 is 0.92 eV, and without phonons nothing is absorbed between the two.", "The transition across r²SCAN+rVV10's least direct gap, at the zone-boundary point k = (1, 0, −0.5), is weak: its Kane energy 2|p|²/m is 0.93 eV, as a mean over polarisations. The first transition at that point whose mean Kane energy is 1 eV or more lies 0.44 eV higher.", "Some polarisation reaches 1 per μm at 0.98 eV, and at 1.36 eV all of them do, a spread of 0.39 eV. The first polarisation lies at 16° from c and the last nearly perpendicular to the bc plane, 71° apart.", "Up to 8 eV, the mean ε₂, smoothed by 0.1 eV, has peaks of 15 at 2.2 eV and 14 at 4.0 eV.", "Light of 589 nm lies above the direct gap, so the index there is the real part of a complex one, which we haven't tested and which can change fast with the wavelength. The mean index doesn't rise from 656 nm to 486, where it is 4.44 and 3.58, so it has no Abbe number.", "Sunlight (AM1.5G) offers 52.0 mA/cm² above the band gap of 0.92 eV, of which a film 500 nm thick on a mirror, with no reflection at its front, absorbs 46.5. With only the radiative loss of a perfect absorber with that gap, a film's efficiency would be 27.1%.", "The onsets share the error of HSE06's gap. In our tests on 27 semiconductors to which it gave under 1 eV, HSE06 missed the measured gap by 0.2 eV on average.", "The remaining notes are on the crystal's structure and ground state.", "At its size, the gap in r²SCAN+rVV10 is typically 20 to 40% too narrow, by our tests, and can be under half the real one."]}, "run_times": {"this_property": ["HSE06 single point with band energies (16 atoms, 48 k-points, bands at 6 k-points): 59 s on 16 vCPUs (AMD EPYC).", "HSE06 single point (16 atoms, 48 k-points): 37 s on 16 vCPUs (AMD EPYC).", "r²SCAN+rVV10 single point with independent-particle optics (16 atoms, 96 k-points, 202 bands, k·p interpolation between the k-points): 45 s on 16 vCPUs (AMD EPYC).", "r²SCAN+rVV10 single point with independent-particle optics (16 atoms, 96 k-points, 1 k-point for the optics, 34 empty bands): 32 s on 16 vCPUs (AMD EPYC).", "Together these used 46 vCPU-minutes."]}}